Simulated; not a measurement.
{"formula": "PtIn6Ge2O9", "space_group": "Fm-3m", "property": "point defect", "of": {"defect": "Pt on Ge's site"}, "method": {"name": "HSE06 supercell at one k-point, with the atoms held where r²SCAN left them after a search in PBEsol, and corrected for its size", "program": "VASP 6.6.1, with our DFT code for the band gap and the permittivities, and pydefect 0.10.1 for the correction"}, "notes": ["Where Pt has a partly filled d or f shell, its levels are less sure, since its structures and spins come from semilocal functionals, and a hybrid too can misplace such a shell. This method has missed carriers that trap themselves on low-spin Co in its oxides, so it may miss one on Pt here, and a level near a band edge may in truth be deeper.", "Each charge's spin was chosen at a k-point that splits degenerate levels, and in PBEsol unless another came close there, so a higher one may be the true one. An electron that might trap itself beside it wasn't sought. Only the nearest neighbours are listed, so longer bonds may be left out.", "In such a compound of Pt, HSE06's gap may be too wide as well as too narrow, and the levels' depths err with it.", "The remaining notes are on the crystal's structure and ground state.", "The gap of an oxide of Zn, Cd, In or tetravalent Sn in r²SCAN is often half the real one."], "caution": "Some of these results are doubtful; see the notes after them.", "structure": {"cell": {"a": 10.1}, "sites": [["Pt", "4a", 0, 0, 0], ["In", "24e", 0.2615, 0, 0], ["Ge", "8c", 0.25, 0.25, 0.25], ["O", "4b", 0.5, 0.5, 0.5], ["O", "32f", 0.3504, 0.3504, 0.3504]], "relaxed_in": "r²SCAN", "starting_structure": "a measured one from the Crystallography Open Database"}, "values": {"host_band_gap_eV": 2.55, "stable_charges": null, "transition_levels": [{"charges": "+1/0", "above_valence_band_eV": null, "below_conduction_band_eV": null}, {"charges": "0/-1", "above_valence_band_eV": 0.46, "below_conduction_band_eV": 2.08}, {"charges": "-1/-2", "above_valence_band_eV": 1.31, "below_conduction_band_eV": 1.24}, {"charges": "-2/-3", "above_valence_band_eV": 1.74, "below_conduction_band_eV": 0.8}, {"charges": "-3/-4", "above_valence_band_eV": 2.22, "below_conduction_band_eV": 0.33}]}, "ground_state": {"method": "r²SCAN", "program": "our DFT code", "energy_above_hull_meV_per_atom": 0, "magnetic_order": "none"}, "notes_on_the_results": {"notes": ["Charges from +2 to −4 were calculated, in a supercell of 72 atoms whose images lie 10.1 Å apart. There, at one mean-value k-point, away from Γ, VASP relaxed 28 defect structures with PBEsol, and then, with r²SCAN, the best at each charge that the defect held. A relaxation stops, often at its first step in the second functional, once it is predicted to gain under 4 meV more in the first or 8 meV in the second, and that gain is counted. One that runs out of steps may have up to 50 meV left. The size correction (after Kumagai and Oba) uses a static permittivity of 18.4.", "VASP then ran HSE06 on six of the defect's structures and on the perfect cell, with the atoms held. Those are the states that were stable in r²SCAN or might become so, with any other spin that lay lowest in PBEsol but that neither of the two could hold, and the hybrid hasn't tested any other charge. The valence-band top is the perfect cell's highest level, moved by r²SCAN's step from its k-point to the true top, and the gap of 2.5 eV is HSE06's by our DFT code. These values leave out spin–orbit coupling, which narrows the ground state's gap by 0.09 eV.", "A carrier is widely spread in the hybrid. In so small a cell its exchange with itself and the size correction then make its level too deep, so that isn't settled.", "As the Fermi level rises through the gap, the defect's charge seems to go from +1 to 0, then −1, then −2, then −3, then −4. (+1/0) isn't settled, and came out 0.40 eV above the valence-band top and 2.15 eV below the conduction-band bottom. (0/−1) lies 0.46 eV above the valence-band top and 2.08 eV below the conduction-band bottom. (−1/−2) lies 1.31 eV above the valence-band top and 1.24 eV below the conduction-band bottom. (−2/−3) lies 1.74 eV above the valence-band top and 0.80 eV below the conduction-band bottom. (−3/−4) lies 2.22 eV above the valence-band top and 0.33 eV below the conduction-band bottom.", "Counting from the valence-band top, the study from r²SCAN's energies, in the same gap, has (+1/0) at 0.23 eV; (0/−1) at 0.77 eV; (−1/−2) at 1.42 eV; (−2/−3) at 1.87 eV; (−3/−4) at 2.17 eV. Not all of that study's levels are settled.", "At a charge of 0, with two unpaired electrons and 40% of the atoms' spin on one Pt, it has 4 O at 1.92 to 2.08 Å, where Ge had 4 O at 1.76 Å, and lies 0.5 Å off the site. At a charge of −1, with one unpaired electron and 61% of the atoms' spin on one Pt, it has 4 O at 1.96 to 2.11 Å, where Ge had 4 O at 1.76 Å, and lies 0.5 Å off the site. At a charge of +1, with one unpaired electron, it has 4 O at 1.93 to 1.98 Å, where Ge had 4 O at 1.76 Å, and lies 0.5 Å off the site. At a charge of −2, with two unpaired electrons and 65% of the atoms' spin on one Pt, it has 4 O at 1.99 to 2.18 Å, where Ge had 4 O at 1.76 Å, and lies 0.5 Å off the site. At a charge of −3, with one unpaired electron and 63% of the atoms' spin on one Pt, it has 2 O at 1.98 Å, where Ge had 4 O at 1.76 Å (of which 2 O are now 2.44 Å away), and lies 0.8 Å off the site.", "At a charge of +1 and 0 a carrier has a wide orbital, which in so small a cell gains up to 0.13 eV too much by exchange with itself, so it may be bound that much less.", "In r²SCAN another spin lay about as low at a charge of 0 and −2. The hybrid may not have been run with that spin, so such a charge may be more stable than it seems here."], "on_the_method": {"known_error": "This sort of defect wasn't checked systematically, but donors' levels deeper than 0.1 eV were 0.3 eV from measured ones on average, and anion vacancies' 0.5 eV."}}, "run_times": {"this_property": ["Our DFT code, r²SCAN single point (18 atoms, 4×4×4 k-mesh): 7 s on 4 vCPUs (AMD EPYC 9R45).", "Our DFT code, HSE06 single point with band energies (18 atoms, 4×4×4 k-mesh, bands at 1 k-point): 59 s on 16 vCPUs (AMD EPYC).", "Our DFT code, r²SCAN single point with band energies (18 atoms, 4×4×4 k-mesh, bands at 4 k-points): 13 s on 4 vCPUs (Intel Xeon Platinum 8259CL).", "Our DFT code, r²SCAN DFPT Γ-point phonons, permittivity and Born charges with their ground state (18 atoms, 4×4×4 k-mesh, further k-points of its own for the field's response): 40 s on 16 vCPUs (AMD EPYC).", "pydefect, finite-size charge corrections, 35 runs: 2 to 4 s each on 4 vCPUs, summing to 84 s.", "Its runs, timed or not, include those on the perfect crystal, and the semilocal search for the defect's structures."]}}